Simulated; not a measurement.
{"title": "Selective deposition: binding and first reactions of WOCl₄ [tetrachlorooxotungsten] on amorphous Si₃N₄ with 4.3 NH₂ and 4.3 NH per nm²", "notation": "A star marks what is bound to the surface.", "series": [{"series": "Selective deposition: WOCl₄ [tetrachlorooxotungsten] on each surface", "what_changes": "the surface"}, {"series": "Selective deposition: each precursor on amorphous Si₃N₄ with 4.3 NH₂ and 4.3 NH per nm²", "what_changes": "the precursor"}], "method": {"slab": "The slab was cut from a glass that learned NEP potentials quenched from the melt, and that r²SCAN+rVV10 relaxed to zero stress. Its lower part is held, and the cut bonds there are capped with H. The learned PET-MAD-S 1.6 annealed both the glass and the slab's top, and r²SCAN+rVV10 then chose among several forms. For this record DFT relaxed all but the 39 held atoms of the slab's 105 (Si₃₁N₄₆H₂₈), in a periodic cell of 10.73 by 10.87 Å at 87° (1.16 nm²) that is 27.5 Å high.", "dft": "Plane-wave PAW DFT, with a cutoff of 540 eV (around which the plane waves fade out), the Γ point alone, Gaussian smearing of 0.01 eV and a dipole correction. Each gas is one molecule in a box, at the same cutoff. Structures were converged on r²SCAN+rVV10's own forces, to 0.03 eV/Å unless a doubt says otherwise, by our optimiser, in which a learned potential only chooses the next point. Each energy is then a single point with a search for lower electronic states, magnetic ones included. The values in HSE06-D3(BJ), optB88-vdW, rev-vdW-DF2 and ωB97M-V are such single points on r²SCAN+rVV10's structures, and not those methods' own minima or saddles. ωB97M-V was run only where r²SCAN+rVV10 gives the slab a gap of over 1.2 eV in all the states concerned.", "search_for_poses": "Poses of the whole molecule were proposed by the learned potential PET-MAD-S 1.6.0 and another learned potential, from 208 starts and by brief heating. DFT relaxed 6 of the lowest. The bound state is the lowest that stayed whole, of those and of the reactions' own starts, and a lower one may exist.", "search_for_reactions": "The sorts of reaction were chosen by rule, from the molecule's groups and the face's sites. Each was searched with the potential PET-MAD (PET-MAD-S 1.6, learned from r²SCAN without spin), with D3(BJ) added, from many docked starts at a few sites of each kind and from the lowest poses, by climbing from half-made bonds and by driving them. A second search with a learned potential proposed further paths. DFT followed the likeliest paths of the likeliest sorts, going by their tops and by how firmly their products are held. A product is its own path's, and a lower one may lie at another site. A saddle has a negative curvature in DFT, and was followed down on both sides. No barrier was searched for between the gas, the bound state and a path's own start, unless its outcome or doubts say so. A lower path, or another reaction altogether, may exist.", "warnings": "The optimiser's points go through the program's interface for dynamics, which can warn of a trajectory's energy whenever the search jumps to an unrelated structure. A real change of electronic state at a given structure shows against its single point, and is then listed as a doubt.", "states": "All of these are r²SCAN+rVV10's, unless a key names another method. An atom's number is its place in the cell, and a bonded neighbour is any atom within about 1.3 times the sum of the covalent radii, which at a saddle can be a mere contact. Energies count from the surface before the step, with any arriving gas far away. An imaginary wavenumber is from DFT's curvature along a direction that the optimiser's model gave, so its size is a lower limit. A slab's gap and edges are those of the whole thin slab at its k-points, surface states and underside included, so they aren't the material's own. Where a molecule has no bound empty level, its LUMO is a state of its box. The dipole is the whole cell's, and is positive where its positive end is on top. Lists of vibrations hold the other atoms still, and so can give a smaller imaginary one. Positions are those of the molecule and the atoms that hold it, with the vacuum along +z."}, "known_errors": ["This method's transition states missed our check against measurements: r²SCAN+rVV10 put 18 of 19, mostly of small molecules on silicon and metals, lower against the gas than experiments do, and was off by 0.38 eV on average (76% of their mean size, or 3.7 decades in a rate at 250 °C), and rev-vdW-DF2 by 0.30 eV (59%). A second check judged r²SCAN+rVV10's mean errors by pass marks that we fixed beforehand. Its measurements are mostly of small molecules, and its desorptions mostly of weakly bound ones, near 200 K. The 55 free-energy barriers to desorption from metals were 22% off, mostly too high, which passes, but is no better than guessing one value for all (rev-vdW-DF2 was 30% off, mostly too low, and misses). Without Au and Ag r²SCAN+rVV10's error is 32%, which would miss. The 31 on bare oxides and graphite were 18% off, which passes (rev-vdW-DF2 was 29% off, and misses). The 20 prefactors of desorption were 1.5 decades off, mostly too high, which only just passes, but is no better than guessing one value for all. The 16 free-energy barriers to a first reaction on metals were 26% off, mostly too low, which misses (rev-vdW-DF2 was 26% off, mostly too low, and misses). The 14 free-energy barriers to a layer's decomposition on metals were 51% off, mostly too high, which misses, and is no better than guessing one value for all (rev-vdW-DF2 was 50% off, and misses). The worst was four times too high, in a perfect layer that left its fragments no free site, and 3 more layers gave no value. The 10 chances that a precursor reacts at a collision were 4.2 decades off, too high in 8, which misses, and is no better than guessing one value for all (rev-vdW-DF2 was 4.0 decades off, too high in 8, and misses). About half of those references are our estimates from the dose that saturates a face, whereas the calculation is for its best site. The 12 chances that H₂ or CH₄ reacts at a collision with a metal were 1.6 decades off, too high in 12, which passes (rev-vdW-DF2 was 1.0 decades off, too high in 10, and passes). The 43 full layers' densities were 27% off, which misses. On metals the outcome was right for 42 of 43 molecules that react on heating, and 18 of 27 that leave whole, which misses. Another 5 of its slowest cases hadn't ended. No rate was checked for a precursor of Mo, Ru or Hf, on a native oxide, or for any precursor on a layer.", "In r²SCAN+rVV10, 39 bound states moved by 0.02 eV on average (1% of the binding), and by 0.2 eV at most. The tops of 34 fastest reactions moved by 0.11 eV (11% of the barrier): four were lower by 0.1 to 0.5 eV, and three were higher, the worst by 0.8 and 1.2 eV. Once a slower reaction's top fell by 0.5 eV, which made it the fastest. Both searches share their potentials and their rules for sites, so they can miss the same path.", "Outside the rates, energies are electronic ones, extrapolated to no smearing, with no zero-point, thermal or entropy terms and no spin–orbit coupling. They hold for this slab and coverage, and the slab's size wasn't varied for this case.", "The face is one ideal slab, without steps, defects or impurities other than any that its description names, and it carries one such molecule in each cell.", "These are calculated steps on ideal slabs, and no forecast of whether or where a film grows, even where the methods agree. A rule that we built on such steps called 22 of 50 published cases of selective deposition rightly (44%), where always saying “no selectivity” gets 25.", "The Si₃N₄ slab isn't in its lowest form. The values here count from the slab as it was prepared, unless they say otherwise."], "doubts": ["This is one patch of 1.2 nm² of one glass, whose sites differ from each other and from other patches'. Its top has tetrahedra that share an edge, which may be unusually reactive.", "Some of these results are doubtful; see the notes after them."], "binding": {"value": {"quantity": "adsorption energy, which is negative where it binds. With its sign turned it's the barrier to desorption, if none lies in the way of adsorption", "eV": {"r²SCAN+rVV10": -1.95, "HSE06-D3(BJ)": -2.28, "optB88-vdW": -1.97, "rev-vdW-DF2": -1.79, "ωB97M-V": -2.03}, "agreement": "The slab's 5 methods with dispersion agree on the sign, and span 0.49 eV, or 25% of r²SCAN+rVV10's value."}, "relaxed_poses_above_the_lowest_in_r²SCAN+rVV10_eV": "0.00, 0.66, 0.68, 0.72, 1.08, 1.27. These are the relaxations' own energies, before any search for a lower magnetic state.", "held_by": "1 bond between its W and the face's N and 6 hydrogen bonds between its Cl and the face's H", "shortest_distances_Å": {"its W to the face's N": 1.96, "its Cl to the face's H": 2.08}, "its_most_stretched_bond": "W–Cl, by 17%", "states": {"the surface alone": {"bonded_neighbours_Å": {"H93": "N91 1.02", "N94": "H95 1.01, H96 1.01, Si62 1.71"}, "bader_charges_e": {"H93": 0.39, "N94": -1.61}, "gap_eV": {"r²SCAN+rVV10": 3.77, "HSE06-D3(BJ)": 4.4}, "band_edges_from_the_vacuum_eV": {"r²SCAN+rVV10": {"highest_filled": -4.53, "lowest_empty": -0.76}, "HSE06-D3(BJ)": {"highest_filled": -5.15, "lowest_empty": -0.75}}, "dipole_e_Å": 0.48}, "the free molecule": {"bonded_neighbours_Å": {"W106": "O107 1.67, Cl110 2.29, Cl111 2.29, Cl108 2.29, Cl109 2.29", "Cl110": "W106 2.29"}, "bader_charges_e": {"W106": 2.61, "Cl110": -0.47}, "homo_lumo_gap_eV": {"r²SCAN+rVV10": 2.36, "HSE06-D3(BJ)": 3.22}}, "the bound molecule": {"bonded_neighbours_Å": {"H93": "N91 1.04", "N94": "H95 1.02, Si62 1.75, W106 1.96", "W106": "O107 1.69, N94 1.96, Cl111 2.31, Cl109 2.34, Cl108 2.40, Cl110 2.67", "Cl110": "W106 2.67"}, "bader_charges_e": {"H93": 0.46, "N94": -1.59, "W106": 2.7, "Cl110": -0.71, "sum over the atoms from the gas": -0.49}, "gap_eV": {"r²SCAN+rVV10": 1.49, "HSE06-D3(BJ)": 2.42}, "dipole_e_Å": -0.71}}, "vibrations": {"method": "r²SCAN+rVV10, harmonic, with imaginary wavenumbers written as negative", "moving_atoms": "H4Cl4N2OW", "zero_point_energy_less_the_reactants_eV": 0.05, "wavenumbers_per_cm": [3478, 3386, 3088, 2490, 1634, 1610, 1497, 1102, 1015, 1007, 859, 800, 730, 567, 522, 504, 415, 371, 351, 320, 295, 257, 252, 245, 195, 184, 171, 156, 142, 132, 90, 80, 76, 54, 38, 28]}, "positions_Å": "Si62 6.42 1.80 12.48; N91 9.14 2.79 14.00; H93 8.77 3.64 14.47; N94 6.35 3.02 13.73; H95 6.93 3.82 13.50; W106 5.59 3.16 15.52; O107 4.32 2.08 15.26; Cl108 4.47 5.15 14.78; Cl109 7.07 1.55 16.36; Cl110 7.64 4.85 15.72; Cl111 5.12 3.88 17.67"}, "reactions": [{"sort": "exchange of its Cl with the face's N–H", "equation": "N–H* + WOCl₄ → N–WOCl₃* + HCl", "reacting_bonds": {"where_the_path's_search_began": "at an NH₂ bonded to one Si, with the proton brought to an NH₂ bonded to one Si", "bonds_to_form": ["W106–N97"], "bonds_to_break": ["N97–H99", "W106–Cl108"], "pairs_that_the_search_drew_together": ["H99–Cl108", "H99–N103"]}, "outcome": "Three saddles were found on the path. The product has a lower form, which a learned potential found and DFT relaxed, and the way to it wasn't calculated.", "doubts": ["Some of these results are doubtful; see the notes after them."], "values": [{"quantity": "barrier, from the bound molecule to the highest saddle", "eV": {"r²SCAN+rVV10": 1.37, "HSE06-D3(BJ)": 1.35, "optB88-vdW": 1.28, "rev-vdW-DF2": 1.3}, "agreement": "The slab's 4 methods with dispersion span 0.09 eV, or 7% of r²SCAN+rVV10's value."}, {"quantity": "energy of the highest saddle, from the reactants apart", "eV": {"r²SCAN+rVV10": -0.58, "HSE06-D3(BJ)": -0.93, "optB88-vdW": -0.69, "rev-vdW-DF2": -0.48}, "agreement": "The slab's 4 methods with dispersion agree on the sign, and span 0.45 eV, or 78% of r²SCAN+rVV10's value."}, {"quantity": "reaction energy with all the products on the surface, from the reactants apart", "eV": {"r²SCAN+rVV10": -0.68, "HSE06-D3(BJ)": -1.03, "optB88-vdW": -0.79, "rev-vdW-DF2": -0.58}, "agreement": "The slab's 4 methods with dispersion agree on the sign, and span 0.45 eV, or 66% of r²SCAN+rVV10's value."}, {"quantity": "reaction energy with the by-product in the gas, from the reactants apart", "eV": {"r²SCAN+rVV10": -0.37, "HSE06-D3(BJ)": -0.71, "optB88-vdW": -0.47, "rev-vdW-DF2": -0.31}, "agreement": "The slab's 4 methods with dispersion agree on the sign, and span 0.40 eV, or 108% of r²SCAN+rVV10's value."}, {"quantity": "the same, with the product in its settled form", "eV": {"r²SCAN+rVV10": -0.52, "HSE06-D3(BJ)": -0.88, "optB88-vdW": -0.61, "rev-vdW-DF2": -0.47}, "agreement": "The slab's 4 methods with dispersion agree on the sign, and span 0.41 eV, or 79% of r²SCAN+rVV10's value."}, {"quantity": "desorption energy of the by-product, which includes the surface's relaxation afterwards, with no barrier searched for", "eV": {"r²SCAN+rVV10": 0.31, "HSE06-D3(BJ)": 0.32, "optB88-vdW": 0.32, "rev-vdW-DF2": 0.28}, "agreement": "The slab's 4 methods with dispersion agree on the sign, and span 0.04 eV, or 13% of r²SCAN+rVV10's value."}], "states": [{"state": "the path's start", "is": "a minimum", "energy_eV": -1.23, "lengths_Å": {"W106–N97": 2.31, "N97–H99": 1.02, "W106–Cl108": 2.42, "H99–Cl108": 2.49, "H99–N103": 2.8}, "bonded_neighbours_Å": {"N97": "H99 1.02, H98 1.03, Si63 1.85, W106 2.31", "H99": "N97 1.02", "N103": "H104 1.01, H105 1.01, Si71 1.72", "W106": "O107 1.70, Cl109 2.28, Cl110 2.30, Cl111 2.31, Cl108 2.42, N97 2.31", "Cl108": "W106 2.42"}, "bader_charges_e": {"N97": -1.48, "H99": 0.41, "N103": -1.56, "W106": 2.67, "Cl108": -0.61, "sum over the atoms from the gas": -0.24}, "gap_eV": {"r²SCAN+rVV10": 0.12, "HSE06-D3(BJ)": 0.96}, "dipole_e_Å": -0.27}, {"state": "saddle 1", "is": "a saddle", "energy_eV": -0.75, "lengths_Å": {"W106–N97": 2.15, "N97–H99": 1.33, "W106–Cl108": 2.44, "H99–Cl108": 2.83, "H99–N103": 1.34}, "angles_deg": {"H99–N97–W106": 102, "Cl108–W106–N97": 78}, "imaginary_wavenumber_per_cm": 1215, "bonded_neighbours_Å": {"N97": "H98 1.02, H99 1.33, Si63 1.81, W106 2.15", "H99": "N97 1.33, N103 1.34", "N103": "H105 1.01, H104 1.01, H99 1.34, Si71 1.78", "W106": "O107 1.71, N97 2.15, Cl110 2.30, Cl109 2.32, Cl111 2.36, Cl108 2.44", "Cl108": "W106 2.44"}, "bader_charges_e": {"N97": -1.59, "H99": 0.48, "N103": -1.49, "W106": 2.7, "Cl108": -0.63}, "gap_eV": {"r²SCAN+rVV10": 0.61, "HSE06-D3(BJ)": 1.47}, "dipole_e_Å": -0.5}, {"state": "intermediate 1", "is": "a minimum", "energy_eV": -1.5, "lengths_Å": {"W106–N97": 1.97, "N97–H99": 2.82, "W106–Cl108": 2.58, "H99–Cl108": 2.31, "H99–N103": 1.04}, "bonded_neighbours_Å": {"N97": "H98 1.02, Si63 1.76, W106 1.97", "H99": "N103 1.04", "N103": "H104 1.02, H105 1.02, H99 1.04, Si71 1.86", "W106": "O107 1.71, N97 1.97, Cl110 2.32, Cl109 2.34, Cl111 2.41, Cl108 2.58", "Cl108": "W106 2.58"}, "bader_charges_e": {"N97": -1.57, "H99": 0.48, "N103": -1.39, "W106": 2.7, "Cl108": -0.7}, "gap_eV": {"r²SCAN+rVV10": 1.68, "HSE06-D3(BJ)": 2.61}, "dipole_e_Å": -0.79}, {"state": "saddle 2", "is": "a saddle", "energy_eV": -0.78, "lengths_Å": {"W106–N97": 1.91, "N97–H99": 3.14, "W106–Cl108": 3.93, "H99–Cl108": 1.84, "H99–N103": 1.1}, "angles_deg": {"H99–N97–W106": 105, "Cl108–W106–N97": 56}, "imaginary_wavenumber_per_cm": 32, "bonded_neighbours_Å": {"N97": "H98 1.02, Si63 1.79, W106 1.91", "H99": "N103 1.10", "N103": "H104 1.02, H105 1.02, H99 1.10, Si71 1.83", "W106": "O107 1.70, N97 1.91, Cl111 2.23, Cl109 2.36, Cl110 2.37", "Cl108": "none"}, "bader_charges_e": {"N97": -1.55, "H99": 0.5, "N103": -1.41, "W106": 2.64, "Cl108": -0.75}, "gap_eV": {"r²SCAN+rVV10": 1.59, "HSE06-D3(BJ)": 2.5}, "dipole_e_Å": -0.63}, {"state": "intermediate 2", "is": "a minimum", "energy_eV": -0.81, "lengths_Å": {"W106–N97": 1.9, "N97–H99": 3.2, "W106–Cl108": 3.94, "H99–Cl108": 1.84, "H99–N103": 1.1}}, {"state": "saddle 3", "is": "a saddle", "energy_eV": -0.58, "lengths_Å": {"W106–N97": 1.88, "N97–H99": 3.65, "W106–Cl108": 5.04, "H99–Cl108": 1.29, "H99–N103": 2.56}, "angles_deg": {"H99–N97–W106": 81, "Cl108–W106–N97": 72}, "imaginary_wavenumber_per_cm": 184, "bonded_neighbours_Å": {"N97": "H98 1.02, Si63 1.81, W106 1.88", "H99": "Cl108 1.29", "N103": "H104 1.01, H105 1.01, Si71 1.73", "W106": "O107 1.70, N97 1.88, Cl111 2.27, Cl109 2.29, Cl110 2.44", "Cl108": "H99 1.29"}, "bader_charges_e": {"N97": -1.49, "H99": 0.31, "N103": -1.55, "W106": 2.64, "Cl108": -0.32}, "gap_eV": {"r²SCAN+rVV10": 1.27, "HSE06-D3(BJ)": 2.2}, "dipole_e_Å": -0.27}, {"state": "the path's end", "is": "a minimum", "energy_eV": -0.68, "lengths_Å": {"W106–N97": 1.88, "N97–H99": 3.7, "W106–Cl108": 4.8, "H99–Cl108": 1.3, "H99–N103": 3.76}, "bonded_neighbours_Å": {"N97": "H98 1.02, Si63 1.82, W106 1.88", "H99": "Cl108 1.30", "N103": "H104 1.01, H105 1.01, Si71 1.71", "W106": "O107 1.70, N97 1.88, Cl111 2.26, Cl109 2.28, Cl110 2.50", "Cl108": "H99 1.30"}, "bader_charges_e": {"N97": -1.48, "H99": 0.34, "N103": -1.56, "W106": 2.64, "Cl108": -0.38}, "gap_eV": {"r²SCAN+rVV10": 1.12, "HSE06-D3(BJ)": 2.05}, "dipole_e_Å": -0.25}, {"state": "the surface after the step", "is": "a minimum", "lengths_Å": {"W106–N97": 1.88}, "bonded_neighbours_Å": {"N97": "H98 1.02, Si63 1.81, W106 1.88", "N103": "H104 1.01, H105 1.01, Si71 1.72", "W106": "O107 1.70, N97 1.88, Cl111 2.26, Cl109 2.29, Cl110 2.44"}, "bader_charges_e": {"N97": -1.49, "N103": -1.55, "W106": 2.64}, "gap_eV": {"r²SCAN+rVV10": 1.25, "HSE06-D3(BJ)": 2.18}, "band_edges_from_the_vacuum_eV": {"r²SCAN+rVV10": {"highest_filled": -5.42, "lowest_empty": -4.17}, "HSE06-D3(BJ)": {"highest_filled": -6.03, "lowest_empty": -3.85}}, "dipole_e_Å": -0.11}, {"state": "the leaving gas", "is": "a molecule of HCl", "lengths_Å": {"H99–Cl108": 1.28}, "bonded_neighbours_Å": {"H99": "Cl108 1.28", "Cl108": "H99 1.28"}, "bader_charges_e": {"H99": 0.29, "Cl108": -0.29}, "homo_lumo_gap_eV": {"r²SCAN+rVV10": 7.77, "HSE06-D3(BJ)": 8.29}}, {"state": "the settled product", "bonded_neighbours_Å": {"N97": "H98 1.04, Si63 1.80, W106 1.87", "N103": "H105 1.01, H104 1.01, Si71 1.71", "W106": "O107 1.69, N97 1.87, Cl110 2.32, Cl111 2.33, Cl109 2.37"}, "bader_charges_e": {"N97": -1.5, "N103": -1.57, "W106": 2.63}, "gap_eV": {"r²SCAN+rVV10": 1.25, "HSE06-D3(BJ)": 2.17}, "dipole_e_Å": -0.27}], "vibrations_at_its_top": {"method": "r²SCAN+rVV10, harmonic, with imaginary wavenumbers written as negative", "moving_atoms": "H2Cl4NOW", "zero_point_energy_less_the_reactants_eV": -0.11, "wavenumbers_per_cm": [3466, 2879, 1117, 985, 825, 613, 546, 397, 379, 300, 292, 282, 245, 232, 171, 145, 115, 89, 81, 78, 74, 47, 37, 33, 27, 20, -162]}, "positions_Å": {"saddle 3": "Si63 1.45 4.25 12.33; Si71 1.27 1.41 13.23; N97 1.36 5.06 13.94; H98 0.43 5.40 14.18; H99 -0.15 3.26 16.73; N103 0.76 1.81 14.83; H104 1.50 1.72 15.51; H105 -0.02 1.25 15.16; W106 2.63 5.45 15.27; O107 3.94 4.91 14.32; Cl108 -1.19 2.97 17.44; Cl109 3.55 7.52 15.58; Cl110 0.72 6.33 16.51; Cl111 2.81 3.82 16.84", "the surface after the step": "Si63 1.45 4.25 12.33; Si71 1.27 1.41 13.24; N97 1.37 5.06 13.95; H98 0.44 5.36 14.22; N103 0.75 1.84 14.82; H104 1.49 1.90 15.50; H105 0.02 1.24 15.18; W106 2.66 5.48 15.26; O107 3.96 4.98 14.28; Cl109 3.58 7.56 15.56; Cl110 0.77 6.38 16.51; Cl111 2.89 3.87 16.83"}, "notes_on_the_results": {"doubts": ["At saddle 3 none of the step's own bonds is clearly forming or breaking: each is either well beyond a bond's length or little changed by the unstable mode, in which H99 moves most. So it's either a very loose saddle or that of another motion on the way, such as a group's turning. Values that rest on it are this path's, and a better path may lie lower."]}}, {"sort": "addition of the face's N–H to its oxo ligand", "equation": "N–H* + WOCl₄ → N–WCl₄(OH)*", "reacting_bonds": {"where_the_path's_search_began": "at an NH₂ bonded to one Si, with the proton of a neighbour, an NH bonded to two Si", "bonds_to_form": ["H86–O107", "W106–N94"], "bonds_to_break": ["N54–H86"], "pairs_that_the_search_drew_together": ["H95–N54"], "bonds_free_to_break_or_stay": ["N94–H95"]}, "outcome": "Two saddles were found on the path. The product has a lower form, which a learned potential found and DFT relaxed, and the way to it wasn't calculated. The reaction energy is that form's.", "doubts": ["Some of these results are doubtful; see the notes after them."], "values": [{"quantity": "barrier, from the bound molecule to the highest later saddle", "eV": {"r²SCAN+rVV10": 1.34, "HSE06-D3(BJ)": 1.3, "optB88-vdW": 1.36, "rev-vdW-DF2": 1.3, "ωB97M-V": 1.47}, "agreement": "The slab's 5 methods with dispersion span 0.17 eV, or 13% of r²SCAN+rVV10's value."}, {"quantity": "energy of the highest later saddle, from the reactants apart", "eV": {"r²SCAN+rVV10": -0.61, "HSE06-D3(BJ)": -0.98, "optB88-vdW": -0.61, "rev-vdW-DF2": -0.48, "ωB97M-V": -0.56}, "agreement": "The slab's 5 methods with dispersion agree on the sign, and span 0.50 eV, or 82% of r²SCAN+rVV10's value."}, {"quantity": "energy of an earlier saddle, which the molecule crosses as it binds, from the reactants apart", "eV": {"r²SCAN+rVV10": -0.44, "HSE06-D3(BJ)": -0.45, "optB88-vdW": -0.61, "rev-vdW-DF2": -0.39}, "agreement": "The slab's 4 methods with dispersion agree on the sign, and span 0.22 eV, or 50% of r²SCAN+rVV10's value."}, {"quantity": "reaction energy with all the products on the surface, from the reactants apart", "eV": {"r²SCAN+rVV10": -1.55, "HSE06-D3(BJ)": -1.9, "optB88-vdW": -1.55, "rev-vdW-DF2": -1.37, "ωB97M-V": -1.61}, "agreement": "The slab's 5 methods with dispersion agree on the sign, and span 0.53 eV, or 34% of r²SCAN+rVV10's value."}], "states": [{"state": "saddle 1", "is": "a saddle", "energy_eV": -0.61, "lengths_Å": {"H86–O107": 2.19, "W106–N94": 1.87, "N54–H86": 1.04, "H95–N54": 1.18, "N94–H95": 1.46}, "angles_deg": {"N54–H86–O107": 134, "H95–N94–W106": 112}, "imaginary_wavenumber_per_cm": 767, "bonded_neighbours_Å": {"N54": "H86 1.04, H95 1.18, Si51 1.73, Si40 1.75", "H86": "N54 1.04", "N94": "Si62 1.69, W106 1.87", "H95": "N54 1.18", "W106": "O107 1.72, N94 1.87, Cl111 2.35, Cl109 2.37, Cl108 2.41, Cl110 2.63", "O107": "W106 1.72"}, "bader_charges_e": {"N54": -1.89, "H86": 0.45, "N94": -1.67, "H95": 0.5, "W106": 2.68, "O107": -0.9, "sum over the atoms from the gas": -0.69}, "gap_eV": {"r²SCAN+rVV10": 2.76, "HSE06-D3(BJ)": 3.72}, "dipole_e_Å": -1.26, "other_bonds_since_the_reactants": "N91–H96 formed, and N94–H96 parted"}, {"state": "the settled product", "bonded_neighbours_Å": {"N54": "H95 1.02, Si51 1.67, Si40 1.69", "H86": "O107 0.97", "N94": "Si62 1.73, W106 1.76", "H95": "N54 1.02", "W106": "N94 1.76, O107 1.93, Cl109 2.33, Cl110 2.35, Cl108 2.44, Cl111 2.44", "O107": "H86 0.97, W106 1.93"}, "bader_charges_e": {"N54": -2.04, "H86": 0.6, "N94": -1.48, "H95": 0.44, "W106": 2.66, "O107": -1.13}, "gap_eV": {"r²SCAN+rVV10": 1.76, "HSE06-D3(BJ)": 2.74}, "dipole_e_Å": -0.93}], "notes_on_the_results": {"doubts": ["Its path starts from a form in which a proton has moved. The one way there that DFT traced has a saddle above the rest of its path, at about -0.41 eV in r²SCAN+rVV10. The bound molecule lies behind that too, so it counts in the rate from the gas, but not in the barrier from there. Another way might be lower.", "By the path's start, N94–H96 parted too. The energies include that."]}}], "rates": {"about": "Rates are by transition-state theory, from each named method's energies on r²SCAN+rVV10's structures, with a value for each temperature. The spread is the range of the methods' logarithms. rev-vdW-DF2 and optB88-vdW are close kin, so their agreement shows little. Gases are ideal, with their translation, rigid rotation, symmetry number and spin. Calculated vibrations are r²SCAN+rVV10's harmonic ones, of the whole molecule and of the surface's light atoms that it engages. A small imaginary one counts as real, and any under 50 cm⁻¹ is raised to that. Every site is taken to cover 0.2 nm², to match the calculated one, to ignore its neighbours and to trap each molecule that strikes it while it's empty. Desorption follows from that by detailed balance. Where an earlier saddle lies between the gas and the bound molecule, desorption has to cross that too. “At once” marks a constant over kT/h, about 10¹³ s⁻¹, where this theory fails and no spread is given. A reaction's rate is how fast an unreacted site is converted for good, if that were its only reaction. A product can fall back until its by-product leaves, or until a further step uses it up, which is assumed to take a second. Only the time that a site spends unreacted is counted, so a rate can exceed that step's. The rate includes the wait for a molecule, so it can't exceed the collisions, and methods that all reach that limit may still differ on the barrier. Tunnelling, other conformers and a weakly bound molecule's free gliding are left out, so the spread isn't the whole error. These are single steps on an ideal face, and not rates of growth.", "celsius": [150, 250, 350, 450], "gas_pressure_Pa": 10, "log10_collisions_with_a_site_per_second": [4.1, 4.1, 4.1, 4.0], "the_whole_molecule": {"vibrations": "calculated", "entropy_of_adsorption_J_per_mol_K_at_250_C_and_1_bar": -204, "desorption": {"log10_prefactor_per_second_at_250_C": 13.7, "arrhenius_activation_energy_eV_at_250_C": {"r²SCAN+rVV10": 1.55, "rev-vdW-DF2": 1.42, "HSE06-D3(BJ)": 1.86}, "log10_rate_constant_per_second": {"r²SCAN+rVV10": [-4.8, -1.2, 1.2, 2.9], "rev-vdW-DF2": [-3.3, 0.0, 2.2, 3.8], "optB88-vdW": [-3.9, 0.0, 2.4, 4.0], "HSE06-D3(BJ)": [-8.5, -4.2, -1.3, 0.7], "spread": [5.2, 4.2, 3.7, 3.3]}}, "log10_share_of_sites_taken_if_it_did_not_react": {"r²SCAN+rVV10": [0.0, 0.0, -0.1, -1.5], "rev-vdW-DF2": [0.0, 0.0, -0.8, -2.6], "optB88-vdW": [0.0, 0.0, -0.1, -1.4], "HSE06-D3(BJ)": [0.0, 0.0, 0.0, -0.1], "ωB97M-V": [0.0, 0.0, 0.0, -0.9], "spread": [0.0, 0.0, 0.8, 2.5]}}, "reactions": [{"equation": "N–H* + WOCl₄ → N–WOCl₃* + HCl", "vibrations": "calculated", "over_its_transition_state_from_the_bound_molecule": {"log10_prefactor_per_second_at_250_C": 15.7, "arrhenius_activation_energy_eV_at_250_C": {"r²SCAN+rVV10": 1.31, "rev-vdW-DF2": 1.25, "optB88-vdW": 1.22, "HSE06-D3(BJ)": 1.29}, "log10_rate_constant_per_second": {"r²SCAN+rVV10": [0.1, 3.0, 5.1, 6.6], "rev-vdW-DF2": [0.8, 3.7, 5.6, 7.0], "optB88-vdW": [1.2, 3.9, 5.8, 7.2], "HSE06-D3(BJ)": [0.3, 3.3, 5.3, 6.7], "spread": [1.1, 0.9, 0.7, 0.6]}}, "log10_reverse_rate_constant_per_second": {"r²SCAN+rVV10": [12.0, 12.3, 12.4, 12.5], "rev-vdW-DF2": [11.9, 12.2, 12.3, 12.5], "optB88-vdW": [12.0, 12.2, 12.4, 12.5], "HSE06-D3(BJ)": [11.9, 12.1, 12.3, 12.4], "spread": [0.1, 0.2, 0.1, 0.1]}, "desorption_of_its_by_product": {"log10_prefactor_per_second_at_250_C": 14.5, "arrhenius_activation_energy_eV_at_250_C": {"r²SCAN+rVV10": 0.23, "rev-vdW-DF2": 0.2, "optB88-vdW": 0.25, "HSE06-D3(BJ)": 0.25}, "log10_rate_constant_per_second": {"r²SCAN+rVV10": [11.8, 12.3, 12.7, 12.9], "rev-vdW-DF2": [12.1, 12.6, 12.9, 13.1], "optB88-vdW": [11.6, 12.2, 12.6, 12.8], "HSE06-D3(BJ)": [11.6, 12.2, 12.5, 12.8], "spread": [0.5, 0.4, 0.4, 0.3]}}, "log10_chance_that_a_colliding_molecule_reacts_before_it_leaves": {"r²SCAN+rVV10": [0.0, 0.0, 0.0, 0.0], "rev-vdW-DF2": [0.0, 0.0, -0.1, -0.2], "optB88-vdW": [0.0, 0.0, 0.0, 0.0], "HSE06-D3(BJ)": [0.0, 0.0, 0.0, 0.0], "spread": [0.0, 0.0, 0.1, 0.2]}, "log10_rate_per_site_per_second_if_it_were_the_only_reaction": {"r²SCAN+rVV10": [-0.4, 2.7, 4.0, 4.0], "rev-vdW-DF2": [0.6, 3.4, 4.0, 3.8], "optB88-vdW": [0.6, 3.5, 4.0, 4.0], "HSE06-D3(BJ)": [-0.1, 2.9, 4.0, 4.0], "spread": [1.0, 0.8, 0.0, 0.2]}}, {"equation": "N–H* + WOCl₄ → N–WCl₄(OH)*", "note": "By r²SCAN+rVV10 at 150 °C its product mostly falls back, so its rate rests on the assumed further step, and would be higher if that is quicker.", "vibrations": "calculated", "over_its_transition_state_from_the_bound_molecule": {"log10_prefactor_per_second_at_250_C": 12.5, "log10_rate_constant_per_second": {"r²SCAN+rVV10": [-2.4, 0.5, 2.4, 3.8], "rev-vdW-DF2": [-1.9, 0.9, 2.7, 4.1], "optB88-vdW": [-2.6, 0.3, 2.3, 3.7], "HSE06-D3(BJ)": [-1.8, 0.9, 2.8, 4.1], "spread": [0.8, 0.6, 0.5, 0.4]}}, "log10_rate_per_site_per_second_if_it_were_the_only_reaction": {"r²SCAN+rVV10": [-4.6, -3.7, -3.2, -4.1], "rev-vdW-DF2": [-4.7, -3.8, -3.9, -5.3], "optB88-vdW": [-4.8, -3.8, -3.2, -4.1], "HSE06-D3(BJ)": [-4.3, -3.4, -2.8, -2.5], "spread": [0.5, 0.4, 1.1, 2.8]}}]}, "notes_on_the_results": {"doubts": ["One of the face's protons moved to, or well towards, another atom under the bound molecule. The binding includes that, and no barrier to it was searched for."]}, "run_times": ["placing of the adsorbate's starts, by geometry alone: 3 s on 4 vCPUs (AMD EPYC).", "relaxations with a learned potential, and not DFT, 2 runs (111 atoms): 3 to 21 s each on one shared H100.", "anneals by molecular dynamics, and relaxations with a learned potential, and not DFT, 4 runs (109 to 111 atoms): 13 to 46 s each on one shared H100.", "search for poses with the learned potential PET-MAD-S 1.6.0 and D3 (111 atoms): 1,127 s on 16 vCPUs (AMD EPYC).", "r²SCAN+rVV10 relaxation, with the learned potential PET-MAD choosing the steps, 16 runs (105 to 111 atoms): 30 to 146 s each on 16 vCPUs (AMD EPYC, Intel Xeon).", "r²SCAN+rVV10 single point, with a search for lower electronic states, 29 runs (105 to 111 atoms): 35 to 435 s each on 16 vCPUs (AMD EPYC, Intel Xeon).", "r²SCAN+rVV10 relaxation of a molecule in the DFT code, with the learned potential PET-MAD choosing the steps, 3 runs (2 to 6 atoms): 22 to 37 s each on 8 vCPUs (AMD EPYC, Intel Xeon).", "r²SCAN+rVV10 single point of a molecule in the DFT code, with a search for lower electronic states, 3 runs (2 to 6 atoms): 24 to 47 s each on 8 vCPUs (AMD EPYC, Intel Xeon).", "search for the step's paths with the learned potential PET-MAD and D3(BJ), 2 runs (111 atoms): 2,904 to 6,122 s each on 16 vCPUs (AMD EPYC, Intel Xeon).", "first guesses at the step's saddles with the learned potential PET-MAD and D3(BJ), 2 runs (111 atoms): 449 to 460 s each on 16 vCPUs (AMD EPYC).", "searches for saddles and their ends with a learned potential, and not DFT, 6 runs (111 atoms): 31 to 312 s each on one shared H100.", "turning groups about their bonds, with no energies, 2 runs: 3 s each on 4 vCPUs (AMD EPYC).", "checks of the proposed structures with the learned potential PET-MAD and D3(BJ), 2 runs (111 atoms): 419 to 2,009 s each on 8 vCPUs (AMD EPYC).", "r²SCAN+rVV10 search for saddles and their ends in the DFT code, with the learned potential PET-MAD choosing the steps, 3 runs (111 atoms): 780 to 1,367 s each on 32 vCPUs (AMD EPYC, Intel Xeon).", "rev-vdW-DF2 single point of a molecule in the DFT code, with a search for lower electronic states, 3 runs (2 to 6 atoms): 17 to 42 s each on 8 vCPUs (Intel Xeon).", "optB88-vdW single point of a molecule in the DFT code, with a search for lower electronic states, 3 runs (2 to 6 atoms): 19 to 40 s each on 8 vCPUs (Intel Xeon).", "HSE06-D3(BJ) single point of a molecule in the DFT code, with a search for lower electronic states, 3 runs (2 to 6 atoms): 18 to 63 s each on 8 vCPUs (Intel Xeon).", "rev-vdW-DF2 single point, with a search for lower electronic states, 5 runs (105 to 111 atoms): 23 to 298 s each on 16 vCPUs (AMD EPYC, Intel Xeon).", "optB88-vdW single point, with a search for lower electronic states, 5 runs (105 to 111 atoms): 31 to 144 s each on 16 vCPUs (AMD EPYC, Intel Xeon).", "HSE06-D3(BJ) single point, with a search for lower electronic states (105 atoms): 20 s on one H200.", "rev-vdW-DF2 single points on 6 structures in the DFT code, with a search for lower electronic states (111 atoms): 566 s on 16 vCPUs (Intel Xeon).", "optB88-vdW single points on 6 structures in the DFT code, with a search for lower electronic states (111 atoms): 326 s on 16 vCPUs (Intel Xeon).", "HSE06-D3(BJ) single points on 6 structures in the DFT code, with a search for lower electronic states (111 atoms): 1,016 s on 16 vCPUs (AMD EPYC).", "HSE06-D3(BJ) single point, with a search for lower electronic states, 4 runs (109 to 111 atoms): 113 to 849 s each on 16 vCPUs (AMD EPYC, Intel Xeon).", "ωB97M-V single point, with a search for lower electronic states, 3 runs (109 to 111 atoms): 432 to 1,277 s each on 16 vCPUs (AMD EPYC, Intel Xeon).", "ωB97M-V single point of a molecule in the DFT code, with a search for lower electronic states (6 atoms): 128 s on 8 vCPUs (Intel Xeon).", "ωB97M-V single point, with a search for lower electronic states (105 atoms): 26 s on one H200.", "rev-vdW-DF2 single points on 4 structures in the DFT code, with a search for lower electronic states (111 atoms): 209 s on 16 vCPUs (Intel Xeon).", "optB88-vdW single points on 4 structures in the DFT code, with a search for lower electronic states (111 atoms): 143 s on 16 vCPUs (AMD EPYC).", "HSE06-D3(BJ) single points on 4 structures in the DFT code, with a search for lower electronic states (111 atoms): 1,416 s on 16 vCPUs (Intel Xeon).", "ωB97M-V single points on 4 structures in the DFT code, with a search for lower electronic states (111 atoms): 2,018 s on 16 vCPUs (AMD EPYC).", "rev-vdW-DF2 single points on 7 structures in the DFT code, with a search for lower electronic states (111 atoms): 314 s on 16 vCPUs (AMD EPYC).", "optB88-vdW single points on 7 structures in the DFT code, with a search for lower electronic states (111 atoms): 398 s on 16 vCPUs (Intel Xeon).", "HSE06-D3(BJ) single points on 7 structures in the DFT code, with a search for lower electronic states (111 atoms): 1,037 s on 16 vCPUs (AMD EPYC).", "r²SCAN+rVV10 force constants by finite differences in the DFT code, 11 runs (105 to 111 atoms): 114 to 1,165 s each on 16 vCPUs (AMD EPYC, Intel Xeon).", "r²SCAN+rVV10 force constants by finite differences in the DFT code, 2 runs (2 to 6 atoms): 59 to 112 s each on 8 vCPUs (AMD EPYC, Intel Xeon).", "r²SCAN+rVV10 search for saddles and their ends in the DFT code, with the learned potential PET-MAD choosing the steps (111 atoms): 1,414 s on 16 vCPUs (AMD EPYC)."]}